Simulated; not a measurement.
{"material": "amorphous SiO₂/largely crystalline HfO₂ with an oxide layer of 50% Ra and 50% Zr", "family": "dipole layers between amorphous silica and largely crystalline hafnia", "design": {"dopant": "Zr", "codopant": "Ra", "share": 50}, "added_cations_1e14_per_cm2": {"Ra": 3.63, "Zr": 3.63}, "method": "Learned potentials made this structure. NEP89 quenched the two films, and PET-MAD relaxed them, and then, with every mass set to 25 u, melted the middle of the stack at 5000 K, held it at 3200 K for 4.5 ps, cooled it to 1400 K in 9 ps and then to 100 K, and relaxed it. r²SCAN at 500 eV (PAW, Γ point, dipole correction) then relaxed it for up to 12 steps, towards 0.12 eV/Å. Atoms tagged 0 stayed where the potentials put them, and those tagged 2 moved as one body. The undoped stacks' and crystalline oxides' values were calculated beforehand in the DFT code, with the same PAW files. A threshold shift is the vacuum step of a blank, which is the same stack with a layer of HfO₂, less this stack's.", "check_against_measurements": "This method missed its check: for six elements, differences between mean shifts were 0.32 V off, where 0.25 was allowed and predicting no change gives 0.44. That supports a large change's direction, and not its size. The other quantities are unchecked. No measured shift was compared for Ra. No measured shift was compared for Zr.", "limits": "There is no silicon channel, gate metal or fixed charge, and the layer was put at the interface by hand. The potentials have no explicit long-range electrostatics. PET-MAD's energies favour large dipoles more than r²SCAN's do, so it probably exaggerates differences between layers. The slab's free faces can set its gap. The melt's height is fixed by an assumed volume for each oxide, which the added thickness mostly repeats.", "note": "This is one small glass. Its step scatters from glass to glass by 0.6 to 1.2 V, depending on the layer, so only the mean of many is a prediction. A state's shares are as the DFT code divides it among the atoms, and another division would give other shares.", "zero_of_the_shifts": "The blank only adds HfO₂ to HfO₂, which should shift nothing, yet its vacuum step lies 0.26 ± 0.05 V from that of the stack with no layer, for an unknown cause. So the zero of these shifts is unsure by about that much, and those from the blank were mostly more negative than the measured ones.", "threshold_shift_of_all_cells_V": {"mean": -0.737, "standard_error": 0.071, "cells": 128, "mean_from_the_stack_with_no_layer": -0.472}, "r2SCAN": {"vacuum_step_hafnia_less_silica_eV": -1.45, "slab_gap_eV": 3.644, "highest_filled_state_shares": {"O": 0.95, "Si": 0.0, "Hf": 0.04, "Zr": 0.0, "Ra": 0.0}, "lowest_empty_state_shares": {"O": 0.38, "Si": 0.0, "Hf": 0.62, "Zr": 0.0, "Ra": 0.0}, "threshold_shift_V": -0.05, "largest_force_left_eV_per_angstrom": 0.061, "dopants": {"Ra": {"effective_coordination_number": 5.27, "oxygen_bond_angstrom": 2.765, "share_of_its_oxygens_on_Si": 0.3, "share_of_its_oxygens_on_Hf": 0.7}, "Zr": {"effective_coordination_number": 5.39, "oxygen_bond_angstrom": 2.097, "share_of_its_oxygens_on_Si": 0.55, "share_of_its_oxygens_on_Hf": 0.4}}, "Si_O_Si_bridges": 43, "oxygens_on_one_Si": 10, "O_O_bonds": 0}, "structure_from_the_learned_potentials": {"cell_angstrom": [10.5, 10.5, 30.0], "elements": "O Si O O O O Si O O O Si O O O Si O O Si O Si O Si O O O Si O Si Si O Si Si O O O O Si O O O O O Si O O O O O Si Si Si Si O O O O O O O O Si O O Si Si Si O O Si O Si O O Hf O Hf Hf Hf Hf O Hf O Hf Hf O O Hf O Hf O Hf O Hf O O Hf O O O Hf O Hf O O O O O O O O O O Hf O O O O O O O O O O O Hf Hf Hf O Hf O O Hf O O O O Hf O Hf O Hf O O O Zr O O Ra Ra O Zr O Zr O Ra O O Zr O O O O Ra O", "tags": "01010000100110100100010101110100001000111101111011010101101111101001001111221122122112121211222211111221222112212122211112221221111212111222212111111111111111111111", "positions_angstrom": [[2.121, 7.28, 5.42], [6.62, 8.792, 10.095], [10.264, 1.556, 8.155], [5.756, 3.762, 13.5], [2.691, 8.242, 7.909], [8.355, 8.876, 6.974], [4.831, 10.38, 6.304], [0.05, 10.174, 6.194], [3.338, 0.924, 10.135], [6.27, 8.581, 8.542], [0.687, 0.964, 6.931], [2.201, 8.267, 12.65], [1.447, 2.629, 10.063], [10.127, 7.461, 5.791], [2.276, 7.127, 11.522], [0.096, 8.623, 8.207], [5.405, 4.219, 6.57], [6.239, 5.763, 10.088], [1.073, 3.748, 7.76], [0.381, 2.865, 8.914], [3.674, 9.359, 5.725], [0.352, 4.986, 12.542], [3.021, 3.514, 5.897], [1.76, 5.588, 11.953], [0.8, 4.905, 5.436], [9.432, 6.119, 14.882], [7.211, 4.731, 17.164], [6.313, 3.344, 12.034], [0.868, 6.426, 6.004], [5.665, 4.681, 11.201], [1.425, 3.586, 6.184], [3.498, 0.993, 8.526], [4.831, 1.484, 5.83], [4.603, 10.494, 7.896], [8.071, 9.503, 10.422], [6.742, 6.724, 6.813], [9.913, 8.779, 6.745], [4.023, 2.496, 8.128], [5.65, 1.952, 11.521], [3.338, 3.2, 11.734], [9.648, 0.962, 11.676], [7.889, 3.441, 11.668], [6.857, 8.356, 7.056], [6.422, 7.268, 10.69], [9.02, 9.106, 12.815], [9.625, 3.572, 9.617], [7.733, 5.263, 9.75], [1.055, 6.288, 7.622], [7.957, 8.576, 13.961], [8.534, 10.287, 11.795], [1.317, 7.613, 8.512], [0.199, 1.723, 12.718], [0.813, 2.128, 5.782], [10.439, 1.311, 14.223], [2.126, 0.716, 7.674], [4.518, 10.355, 13.034], [8.288, 6.969, 14.074], [6.137, 9.443, 6.06], [0.268, 3.38, 12.655], [1.571, 7.403, 10.099], [5.653, 0.386, 12.02], [9.657, 5.41, 11.54], [8.538, 9.301, 15.299], [5.452, 5.758, 7.183], [8.748, 4.398, 10.648], [3.242, 7.932, 6.392], [4.287, 6.706, 6.576], [5.548, 9.775, 10.804], [4.372, 2.923, 6.585], [5.309, 5.519, 8.79], [2.526, 1.995, 11.074], [1.679, 1.208, 12.223], [7.854, 9.809, 20.876], [7.358, 5.51, 18.993], [2.506, 3.321, 22.559], [4.257, 4.735, 23.045], [2.541, 5.017, 20.284], [2.656, 1.747, 20.698], [4.256, 9.982, 23.058], [6.011, 5.847, 22.764], [5.555, 7.169, 20.912], [9.505, 3.317, 22.563], [0.756, 4.733, 23.045], [7.87, 0.513, 19.226], [9.878, 6.971, 16.21], [2.506, 0.595, 22.762], [9.168, 8.237, 20.48], [4.255, 8.608, 24.53], [3.178, 6.024, 15.537], [7.752, 3.36, 24.518], [0.592, 0.285, 18.759], [8.062, 1.944, 20.693], [9.507, 2.066, 24.147], [2.506, 8.569, 22.575], [4.253, 3.363, 24.516], [0.758, 9.981, 23.058], [2.82, 4.546, 14.308], [0.641, 1.81, 20.319], [4.542, 1.806, 21.039], [0.409, 6.498, 18.186], [3.883, 6.782, 11.659], [7.758, 4.733, 23.048], [0.756, 6.167, 24.576], [7.894, 4.427, 20.714], [4.257, 0.924, 24.575], [6.004, 3.323, 22.561], [6.004, 8.57, 22.575], [6.747, 7.328, 16.336], [5.772, 4.188, 19.25], [0.757, 0.923, 24.577], [0.759, 3.362, 24.516], [4.722, 5.258, 16.431], [2.507, 7.314, 24.154], [4.321, 5.469, 21.071], [7.762, 6.167, 24.578], [9.506, 0.59, 22.767], [6.009, 0.595, 22.764], [2.841, 3.302, 19.384], [0.759, 4.491, 21.009], [9.366, 9.57, 18.686], [1.312, 8.684, 18.282], [9.508, 5.845, 22.76], [9.505, 8.566, 22.573], [4.256, 6.168, 24.574], [6.232, 2.788, 20.512], [7.755, 9.98, 23.06], [6.007, 2.071, 24.145], [10.042, 4.668, 18.693], [2.046, 8.462, 20.174], [1.67, 5.719, 16.778], [6.184, 1.531, 18.89], [2.507, 2.072, 24.144], [4.128, 8.511, 20.486], [2.505, 5.847, 22.76], [7.597, 7.043, 20.874], [9.404, 1.725, 18.516], [9.681, 3.247, 20.255], [7.757, 0.922, 24.58], [9.508, 7.313, 24.154], [0.757, 8.608, 24.53], [6.008, 7.316, 24.156], [2.468, 6.543, 19.121], [7.752, 8.607, 24.532], [0.573, 9.659, 20.9], [3.961, 4.828, 12.701], [5.876, 6.892, 18.988], [0.391, 7.146, 20.264], [0.973, 9.545, 14.891], [4.545, 2.855, 17.335], [6.382, 8.578, 13.674], [6.582, 5.577, 15.468], [8.835, 7.083, 18.578], [8.206, 8.463, 17.114], [8.578, 4.776, 15.068], [4.547, 8.765, 17.688], [2.603, 0.118, 19.557], [0.231, 5.803, 13.954], [4.394, 8.26, 13.338], [6.91, 9.747, 17.823], [7.214, 0.371, 12.539], [4.895, 6.272, 14.016], [3.44, 8.082, 15.151], [10.377, 3.034, 16.3], [1.246, 0.836, 17.032]]}, "structure_after_r2SCAN": {"cell_angstrom": [10.5, 10.5, 30.0], "elements": "O Si O O O O Si O O O Si O O O Si O O Si O Si O Si O O O Si O Si Si O Si Si O O O O Si O O O O O Si O O O O O Si Si Si Si O O O O O O O O Si O O Si Si Si O O Si O Si O O Hf O Hf Hf Hf Hf O Hf O Hf Hf O O Hf O Hf O Hf O Hf O O Hf O O O Hf O Hf O O O O O O O O O O Hf O O O O O O O O O O O Hf Hf Hf O Hf O O Hf O O O O Hf O Hf O Hf O O O Zr O O Ra Ra O Zr O Zr O Ra O O Zr O O O O Ra O", "tags": "01010000100110100100010101110100001000111101111011010101101111101001001111221122122112121211222211111221222112212122211112221221111212111222212111111111111111111111", "positions_angstrom": [[2.121, 7.28, 5.42], [6.52, 8.681, 10.13], [10.264, 1.556, 8.155], [5.694, 3.604, 13.504], [2.691, 8.242, 7.909], [8.355, 8.876, 6.974], [4.831, 10.38, 6.304], [0.05, 10.174, 6.194], [3.309, 0.825, 10.109], [6.27, 8.581, 8.542], [0.687, 0.964, 6.931], [2.043, 8.053, 12.717], [1.455, 2.584, 10.033], [10.127, 7.461, 5.791], [2.136, 6.976, 11.541], [0.096, 8.623, 8.207], [5.405, 4.219, 6.57], [6.182, 5.644, 10.13], [1.073, 3.748, 7.76], [0.381, 2.865, 8.914], [3.674, 9.359, 5.725], [0.256, 4.711, 12.596], [3.021, 3.514, 5.897], [1.595, 5.429, 11.932], [0.8, 4.905, 5.436], [9.156, 5.677, 14.858], [6.771, 3.849, 17.083], [6.203, 3.16, 12.023], [0.868, 6.426, 6.004], [5.568, 4.515, 11.186], [1.425, 3.586, 6.184], [3.498, 0.993, 8.526], [4.831, 1.484, 5.83], [4.603, 10.494, 7.896], [7.968, 9.341, 10.52], [6.742, 6.724, 6.813], [9.913, 8.779, 6.745], [4.023, 2.496, 8.128], [5.537, 1.741, 11.621], [3.292, 2.997, 11.741], [9.523, 0.736, 11.741], [7.768, 3.226, 11.608], [6.857, 8.356, 7.056], [6.316, 7.153, 10.696], [8.854, 8.915, 12.947], [9.606, 3.529, 9.619], [7.673, 5.145, 9.802], [1.055, 6.288, 7.622], [7.774, 8.207, 13.992], [8.399, 10.089, 11.916], [1.317, 7.613, 8.512], [0.15, 1.456, 12.725], [0.813, 2.128, 5.782], [10.439, 0.999, 14.218], [2.126, 0.716, 7.674], [4.414, 10.078, 13.134], [8.279, 6.666, 13.932], [6.137, 9.443, 6.06], [0.176, 3.105, 12.594], [1.521, 7.334, 10.093], [5.523, 0.162, 12.117], [9.537, 5.198, 11.646], [8.227, 8.82, 15.434], [5.452, 5.758, 7.183], [8.667, 4.239, 10.683], [3.242, 7.932, 6.392], [4.287, 6.706, 6.576], [5.438, 9.651, 10.826], [4.372, 2.923, 6.585], [5.309, 5.519, 8.79], [2.449, 1.838, 11.056], [1.589, 0.977, 12.116], [7.317, 8.877, 20.927], [6.933, 4.632, 18.944], [1.989, 2.382, 22.594], [3.739, 3.796, 23.08], [2.0, 4.168, 20.331], [2.16, 0.907, 20.739], [3.739, 9.043, 23.093], [5.493, 4.908, 22.799], [5.078, 6.223, 20.905], [8.988, 2.378, 22.598], [0.239, 3.793, 23.08], [7.338, -0.35, 19.326], [9.53, 6.42, 16.272], [1.989, -0.344, 22.797], [8.672, 7.335, 20.508], [3.738, 7.669, 24.565], [2.761, 5.519, 15.564], [7.235, 2.421, 24.552], [0.079, -0.539, 18.839], [7.485, 1.057, 20.808], [8.99, 1.127, 24.182], [1.988, 7.63, 22.61], [3.736, 2.424, 24.55], [0.24, 9.042, 23.093], [2.535, 4.262, 14.117], [0.131, 0.924, 20.412], [4.03, 0.918, 21.13], [-0.031, 5.725, 18.175], [3.744, 6.622, 11.677], [7.241, 3.794, 23.083], [0.239, 5.228, 24.61], [7.41, 3.538, 20.713], [3.74, -0.015, 24.61], [5.486, 2.384, 22.596], [5.487, 7.631, 22.61], [6.472, 6.582, 16.239], [5.336, 3.366, 19.252], [0.24, -0.016, 24.612], [0.242, 2.422, 24.55], [4.276, 4.61, 16.349], [1.989, 6.375, 24.189], [3.811, 4.531, 21.098], [7.245, 5.228, 24.613], [8.989, -0.349, 22.802], [5.491, -0.344, 22.799], [2.361, 2.465, 19.443], [0.233, 3.573, 21.047], [8.876, 8.755, 18.799], [0.805, 7.839, 18.336], [8.99, 4.906, 22.795], [8.987, 7.627, 22.608], [3.739, 5.229, 24.609], [5.696, 1.925, 20.529], [7.238, 9.041, 23.095], [5.49, 1.132, 24.18], [9.504, 3.857, 18.706], [1.564, 7.605, 20.224], [1.257, 5.018, 16.75], [5.62, 0.649, 18.958], [1.99, 1.132, 24.179], [3.652, 7.6, 20.574], [1.988, 4.908, 22.794], [7.12, 6.124, 20.925], [8.836, 0.917, 18.648], [9.15, 2.366, 20.281], [7.24, -0.018, 24.615], [8.991, 6.374, 24.189], [0.239, 7.669, 24.565], [5.491, 6.377, 24.191], [1.987, 5.68, 19.152], [7.234, 7.668, 24.566], [0.068, 8.745, 20.976], [3.779, 4.683, 12.645], [5.454, 6.047, 18.992], [-0.079, 6.261, 20.304], [0.585, 9.052, 14.94], [4.111, 2.187, 17.33], [6.207, 8.204, 13.668], [6.16, 4.84, 15.42], [8.36, 6.276, 18.593], [7.822, 7.726, 17.125], [8.242, 4.372, 14.981], [4.098, 8.146, 17.874], [2.09, -0.766, 19.645], [0.063, 5.388, 14.063], [4.171, 7.965, 13.514], [6.487, 8.955, 17.844], [7.073, 0.157, 12.663], [4.626, 5.948, 14.064], [3.114, 7.626, 15.266], [9.513, 2.28, 16.37], [0.651, 0.112, 17.147]]}, "run_times": ["melt and quench of 2 cells with the learned potential PET-MAD, 64 runs (164 atoms): 1,951 to 5,797 s each on 4 vCPUs (AMD EPYC, Intel Xeon).", "r²SCAN relaxation, 128 runs (164 atoms): 260 to 1,866 s each on 16 vCPUs (AMD EPYC, Intel Xeon).", "HSE06 single point, 4 runs (164 atoms): 632 to 1,075 s each on 16 vCPUs (AMD EPYC, Intel Xeon)."]}